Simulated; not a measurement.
{"formula": "K2Hg3Sn2S8", "space_group": "Aea2", "property": "relaxed structure and ground state", "method": {"name": "PBE0", "program": "dft", "in_general": "The crystal is relaxed with density functional theory in a plane-wave PAW code, using PBE0, a hybrid functional with a quarter of exact exchange, with spin. DFT starts from a learned potential's guess (PET-MAD or PET-OMat) where that lies near the starting structure, and from the starting structure too where the guess goes far. A few collinear magnetic orders are tried wherever a moment survives, and the relaxation keeps the starting symmetry unless such an order lowers it. All this is at 0 K, for perfectly ordered crystals, without zero-point energy, spin–orbit coupling, a Hubbard U or long-range dispersion forces. Here r²SCAN relaxes each crystal first and searches its magnetic orders. PBE0 then relaxes it again on a coarser k-mesh, and its energy is corrected to the usual mesh by the change that r²SCAN shows between the two. In HSE06, where we tested it, that leaves an error of about 2 meV per atom in an insulator, and up to 20 in a metal. Where both functionals give a crystal no moments and a gap of over 0.15 eV, and r²SCAN shows that the coarser mesh displaces its structure, that is corrected in the same way.", "caveats": ["Here k is in the reciprocal axes of the conventional cell. PBE0 is meant for wide gaps. In our tests, those that it put under 5 eV were 0.5 eV too wide on average, though ZnO's and AgCl's were a little too narrow."]}, "values": {"volume_Å3_per_atom": 29.06, "density_g_per_cm3": 4.47, "formation_energy_eV_per_atom": -0.633, "band_gap_eV": 3.09, "least_direct_gap_eV": 3.61, "magnetic_order": "none"}, "structure": {"cell": {"a": 19.882, "b": 9.97, "c": 8.798}, "sites": [["K", "8b", 0.1174, 0.2037, 0], ["Hg", "4a", 0, 0, 0.3648], ["Hg", "8b", 0.2472, 0.4589, 0.1953], ["Sn", "8b", 0.1363, 0.2119, 0.5088], ["S", "8b", 0.0333, 0.2253, 0.3607], ["S", "8b", 0.1293, 0.0112, 0.6602], ["S", "8b", 0.1338, 0.4116, 0.6634], ["S", "8b", 0.2327, 0.2112, 0.3547]], "relaxed_in": "PBE0", "starting_structure": "a measured one from the Crystallography Open Database", "before_relaxation": {"space_group": "Aea2", "cell": {"a": 19.563, "b": 9.853, "c": 8.467}, "sites": [["K", "8b", 0.1163, 0.2066, 0], ["Hg", "4a", 0, 0, 0.3543], ["Hg", "8b", 0.2452, 0.4607, 0.1953], ["Sn", "8b", 0.1332, 0.215, 0.5071], ["S", "8b", 0.0308, 0.2302, 0.3483], ["S", "8b", 0.125, 0.0108, 0.6609], ["S", "8b", 0.1328, 0.4167, 0.665], ["S", "8b", 0.233, 0.2126, 0.3537]]}}, "measured": ["Measured at an unlisted temperature: a = 19.563 Å, b = 9.853 Å and c = 8.467 Å (Liao et al., Journal of the American Chemical Society, 2003; COD 4114010). The relaxed volume is 6.9% larger. In the measured cell, the relaxed fractional coordinates put every atom within 0.11 Å of its measured place."], "notes_on_the_results": {"notes": ["Relaxed K₂Hg₃Sn₂S₈: space group Aea2, 30 atoms in the primitive cell, 29.06 Å³ per atom, 4.47 g/cm³", "Neighbours: K has 8 S at 3.24 to 3.87 Å. Hg1 has 2 S at 2.34 Å (178° apart) [2 more S at 3.32 Å]. Hg2 has 4 S (2 at 2.42 to 2.43 and 2 at 2.85 to 2.91 Å, the nearest two 166° apart) [HgS₄, with angles of 89 to 166°]. Sn has 4 S (1 at 2.35, 2 at 2.41 and 1 at 2.43 Å) [SnS₄ tetrahedron, angles 104 to 112°]. S1, S2 and S3 have 1 Hg at 2.34 to 2.43 Å, 1 Sn at 2.41 to 2.43 Å (Hg–S–Sn 100 to 102°) and 2 K at 3.26 to 3.63 Å. S4 has 1 Sn at 2.35 Å, 2 Hg at 2.85 and 2.91 Å and 2 K at 3.24 and 3.87 Å. The shortest Hg–Sn distance is 3.66 Å and K–Hg 3.95 Å.", "Formation energy: −0.633 eV per atom, from bcc K (space group Im-3m), bcc Hg (space group Im-3m; PBE0 puts this form 18 meV per atom lower than α-Hg), grey Sn (space group Fd-3m) and orthorhombic S₈ (space group Fddd).", "Magnetism: no moments.", "r²SCAN had relaxed the crystal to 28.29 Å³ per atom.", "Band gap (PBE0): 3.09 eV, indirect, from the zone-boundary point k = (0, 1, 0) to Γ. The least direct gap is 3.61 eV, at Γ. On this structure r²SCAN's gap is 1.85 eV, and its least direct gap is 2.30 eV. Here k is in the reciprocal axes of the conventional cell. PBE0 is meant for wide gaps. In our tests, those that it put under 5 eV were 0.5 eV too wide on average, though ZnO's and AgCl's were a little too narrow."]}, "run_times": {"this_calculation": ["r²SCAN single point, 3 runs (30 atoms): from 22 s (48 k-points) to 42 s (50 k-points) on 16 vCPUs, summing to 98 s.", "r²SCAN single point (30 atoms, 9 k-points): 20 s on 4 vCPUs (AMD EPYC).", "r²SCAN relaxation (30 atoms, 16 k-points, 6 steps): 76 s on 16 vCPUs (Intel Xeon).", "PBE0 relaxation (30 atoms, 9 k-points, 7 steps): 2.6 min on 32 vCPUs (Intel Xeon).", "r²SCAN single point with band energies, 2 runs (30 atoms, 16 k-points): 18 s (bands at 8 k-points) and 64 s (bands at 35 k-points) on 16 vCPUs.", "PBE0 single point with band energies (30 atoms, 9 k-points, bands at 1 k-point): 84 s on 32 vCPUs (Intel Xeon).", "Together these used 3.3 vCPU-hours."]}}